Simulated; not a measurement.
{"formula": "V2Ni8Pt", "space_group": "C2/m", "property": "plasma frequency and Fermi velocity", "method": {"name": "r²SCAN", "program": "The DFT code and BoltzTraP2 26.3.1", "known_error": "In our tests on 28 metals, its plasma frequencies missed the measured ones by 13% in the median and were mostly too high, most of all in the magnets Fe and FeSn, at 1.7 and 2.6 times the measured."}, "notes": ["BoltzTraP2 interpolated the bands from 1217 irreducible k-points. The sums over the Fermi surface are at 300 K, without spin–orbit coupling. The plasma frequency is Drude's, unscreened. All electrons are taken to have one mean free path λ, which isn't calculated. Correlations that make electrons heavier are left out.", "These are the figures of the magnetic order that is given, and can change much with that order."], "caution": "The crystal's structure or ground state is in some doubt; see the notes after the results.", "values": {"plasma_frequency_eV": 2.55, "rms_fermi_velocity_1e5_m_per_s": 1.72, "resistivity_times_mean_free_path_1e-16_ohm_m2": 14.7, "lowest_plasma_frequency_eV": 2.25, "highest_plasma_frequency_eV": 2.9, "resistivity_times_mean_free_path_along_best_axis_1e-16_ohm_m2": 12.6, "resistivity_times_mean_free_path_along_worst_axis_1e-16_ohm_m2": 17.4, "spin_polarisation_of_current_percent": 5}, "structure": {"cell": {"a": 12.864, "b": 3.551, "c": 5.632, "beta": 105.34}, "sites": [["V", "4i", 0.3566, 0, 0.8065], ["Ni", "4i", 0.0901, 0, 0.4588], ["Ni", "4i", 0.1843, 0, 0.9056], ["Ni", "4i", 0.2698, 0, 0.3657], ["Ni", "4i", 0.4509, 0, 0.275], ["Pt", "2a", 0, 0, 0]], "relaxed_in": "r²SCAN", "starting_structure": "a calculated one from the Alexandria database"}, "ground_state": {"method": "r²SCAN", "program": "dft", "energy_above_hull_meV_per_atom": 43, "magnetic_order": "ferromagnetic", "kind_of_order_is_decided_in_this_method": false}, "notes_on_the_results": {"notes": ["The plasma frequency is 2.90 eV along b, 2.47 at 10° from c and 2.25 at 10° from the normal to the bc plane, with a root mean square of 2.55.", "The resistivity times λ is 12.6 × 10⁻¹⁶ Ω m² along b, 14.8 at 12° from c and 17.4 at 12° from the normal to the bc plane, with a harmonic mean of 14.7.", "The mean plasma frequency is 1.85 eV for the majority spin and 1.76 eV for the minority spin, which add in squares. In these sums the two spins have 0.32 and 0.64 states per eV and atom, with root-mean-square velocities of 2.15 and 1.45 × 10⁵ m/s. With one relaxation time, the current's spin polarisation is 5%, in favour of the majority spin.", "The remaining notes are on the crystal's structure and ground state.", "The magnetic order is undecided, since the lowest states are too close to rank with confidence. DFT often gives a metal weak moments that the real one lacks, so this one's may not be real."]}, "run_times": {"this_property": ["r²SCAN single point with band energies, 8 runs (11 atoms, 800 k-points, spin-polarised): from 35 s (bands at 406 k-points) to 51 s (bands at 320 k-points) on 16 vCPUs (AMD EPYC), summing to 5.6 min.", "BoltzTraP2, band interpolation and Boltzmann transport, 3 runs (11 atoms): from 8 s (16 bands, 168 irreducible k-points) to 14 s (18 bands, 1,217 irreducible k-points) on 4 vCPUs (AMD EPYC), summing to 30 s.", "Together these used 92 vCPU-minutes."]}}